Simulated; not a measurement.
{"formula": "Sr3Th2PuN6", "space_group": "C2/m", "property": "band gap", "method": {"name": "HSE06, without phonons or spin–orbit coupling", "program": "dft", "known_error": "We have no test on such magnets, and in our tests on four magnetic dioxides of actinides HSE06 missed the measured gap by 0.3 eV on average."}, "notes": ["Spin–orbit coupling, which is left out, splits a partly filled f shell, and may change this gap markedly.", "Coordinates of k are in the reciprocal axes of the conventional cell.", "The remaining notes are on the crystal's structure and ground state.", "A partly filled 5f shell has several states in r²SCAN, and a calculation can end in one that is up to 0.1 eV per atom above the lowest, with another gap and another ranking of the magnetic orders.", "r²SCAN puts the filled 5f levels of plutonium too high and the empty ones too low, so the real gap may be much wider than r²SCAN's.", "r²SCAN can choose the wrong magnetic order, or give one to a crystal that really has none."], "caution": "The crystal's structure or ground state is in some doubt; see the notes after the results.", "structure": {"cell": {"a": 6.37, "b": 11.036, "c": 6.416, "beta": 109.38}, "sites": [["Sr", "2a", 0, 0, 0], ["Sr", "4g", 0, 0.3361, 0], ["Th", "4h", 0, 0.1659, 0.5], ["Pu", "2d", 0, 0.5, 0.5], ["N", "4i", 0.2409, 0, 0.7113], ["N", "8j", 0.2303, 0.3383, 0.707]], "relaxed_in": "r²SCAN", "starting_structure": "a calculated one from the Alexandria database"}, "values": {"band_gap_eV": 1.43, "gap_type": "direct", "valence_top_at": "zone-boundary point k = (0.5, 0.5, −0.5)", "conduction_bottom_at": "zone-boundary point k = (0.5, 0.5, −0.5)", "least_direct_gap_eV": 1.43, "band_gap_with_spin_orbit_eV": null}, "ground_state": {"method": "r²SCAN", "program": "dft", "energy_above_hull_meV_per_atom": 18, "band_gap_eV": 0.67, "band_gap_with_spin_orbit_eV": 0.6, "magnetic_order": "ferromagnetic", "kind_of_order_is_decided_in_this_method": false}, "notes_on_the_results": {"notes": ["Both edges belong to the majority spin.", "HSE06 with spin–orbit coupling isn't set up here for magnets. The change that the coupling makes in r²SCAN would leave a gap of 1.36 eV, but what it does to this partly filled shell there needn't hold in HSE06.", "The remaining notes are on the crystal's structure and ground state.", "The ground state's moments on plutonium are the spins alone, without the orbital moments that spin–orbit coupling brings. The real moments on plutonium, and their order, may be quite different, or they may vanish.", "The magnetic order is undecided, since the lowest states are too close to rank with confidence.", "The gap depends on the order: in r²SCAN and on the same k-points, another state, with opposed spins and no net moment, has a gap that is 0.27 eV wider."]}, "run_times": {"this_property": ["HSE06 single point with band energies, 2 runs (12 atoms, 36 k-points, bands at 4 k-points, spin-polarised): 6.8 to 8.2 min each on 16 vCPUs (Intel Xeon).", "PBEsol+U single point, 2 runs (12 atoms, 18 k-points, spin-polarised): 12 to 19 s each on 4 vCPUs (Intel Xeon).", "PBEsol+U search for the lowest filling of the orbitals (12 atoms, 18 k-points, spin-polarised, light settings): 2.6 min on 4 vCPUs (Intel Xeon).", "Together these used 4.2 vCPU-hours."]}}